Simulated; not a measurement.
{"formula": "Hf4GaC3", "space_group": "P6_3/mmc", "property": "electric field gradients and quadrupole couplings", "method": {"name": "r²SCAN", "program": "dft", "known_error": "In our tests on 74 crystals, 83 quadrupole couplings of various elements lay typically 10% from the measured ones, and within 25% four times in five, though small ones can be far off."}, "notes": ["The gradients are for atoms at rest. Vzz is the tensor's principal value of largest size. A coupling is the size of eQVzz/h, for the isotope's tabulated quadrupole moment Q (Stone, IAEA, INDC(NDS)-0833, 2021). A site's number counts its element's sites in the structure's order.", "Spin–orbit coupling is left out, which can move the gradients at and beside Hf. In our tests it moved some heavy elements' by next to nothing, and Bi's in Bi₂Se₃ by over half."], "structure": {"cell": {"a": 3.295, "c": 24.458}, "sites": [["Hf", "4e", 0, 0, 0.1591], ["Hf", "4f", "1/3", "2/3", 0.0529], ["Ga", "2c", "1/3", "2/3", 0.25], ["C", "2a", 0, 0, 0], ["C", "4f", "1/3", "2/3", 0.6117]], "relaxed_in": "r²SCAN", "starting_structure": "a calculated one from the Open Quantum Materials Database"}, "values": {"sites": {"Hf1": {"Vzz_1e21_V_per_m2": 10.1, "asymmetry": 0.0, "isotope": "177Hf", "quadrupole_coupling_size_MHz": 824, "highest_NQR_line_MHz": 177}, "Hf2": {"Vzz_1e21_V_per_m2": -0.07, "asymmetry": 0.0, "isotope": "177Hf", "quadrupole_coupling_size_MHz": 5.58, "highest_NQR_line_MHz": 1.19}, "Ga": {"Vzz_1e21_V_per_m2": -16.4, "asymmetry": 0.0, "Vzz_axis": "along c", "isotope": "69Ga", "quadrupole_coupling_size_MHz": 67.8, "highest_NQR_line_MHz": 33.9}, "C1": {"Vzz_1e21_V_per_m2": 0.55, "asymmetry": 0.0}, "C2": {"Vzz_1e21_V_per_m2": 0.46, "asymmetry": 0.0}}}, "ground_state": {"method": "r²SCAN", "program": "dft", "energy_above_hull_meV_per_atom": 0, "magnetic_order": "none"}, "notes_on_the_results": {"notes": ["By Löwdin's projections, Ga's p orbital along the axis of Vzz holds 1.07 electrons, and the two across it 0.64 each on average. These counts move charge from anions to cations, so they compare only between sites with like neighbours, and to about 0.03 electron. In our tests such counts followed large changes of a gradient, but not always those of about 10%.", "At Hf1, Hf2, C1 and C2, a coarser mesh of k-points may change the gradient by up to a quarter, or by 0.04 × 10²¹ V/m² where it is small."]}, "run_times": {"this_property": ["r²SCAN single point with electric field gradients (16 atoms, 1,083 k-points): 15 s on 16 vCPUs (AMD EPYC).", "r²SCAN single point with electric field gradients (16 atoms, 450 k-points): 28 s on 4 vCPUs (AMD EPYC).", "r²SCAN single point (16 atoms, 450 k-points): 47 s on 4 vCPUs (AMD EPYC).", "Together these used 9.0 vCPU-minutes."]}}